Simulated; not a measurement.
{"property": "capture of carriers at a defect's level", "host": "monoclinic HfO₂", "formula": "HfO2", "space_group": "P2_1/c", "defect": "In on a site of Hf next to Mg on a site of Hf", "symbol": "In_Hf–Mg_Hf", "level": "(+1/0)", "series": ["Capture at the levels of In_Hf–Mg_Hf in monoclinic HfO₂", "Capture at the (+1/0) level of In_Hf in monoclinic HfO₂, alone and with a neighbouring defect", "Capture at the (+1/0) level of Mg_Hf in monoclinic HfO₂, alone and with a neighbouring defect"], "method": "Every value is calculated by DFT, and not measured, in our plane-wave PAW DFT code. Each is under its method's name: the screened hybrid HSE06; DD-r²SCAN, which is r²SCAN with a share of 1/ε∞ = 0.22 of unscreened exact exchange; the middle-range hybrid HISS; or plain r²SCAN, whose gap is too narrow. The cell has 144 sites, on r²SCAN's lattice, with one mean-value k-point and smooth cutoffs centred on 510 eV (HSE06 and HISS) and 540 eV (DD-r²SCAN and r²SCAN). Each charge's start came from a search of many sites, shapes and spins in r²SCAN and HSE06, on an earlier build. HSE06 relaxed those starts. To find two states that a downhill path joins, one charge's structure is then given the other charge and relaxed. Each method relaxed both states at those spins, and followed each along the line through the minima, with closed shells kept unpolarised. Lower electronic states were searched for at both minima's structures, and not at the other points. The points take a looser SCF tolerance than the default, which moved a test's energy by under 0.2 meV. Where the carrier leaves its orbital on the defect, the difference of the two curves is extended as a straight line. Levels have Kumagai and Oba's correction (Phys. Rev. B 89, 195205), and count from that method's own band edges. The ions beyond the cell are added, as a second vibration that a point charge displaces, to the relaxation energies, Huang–Rhys factors, light, barriers and cross-sections. Cross-sections follow Alkauskas, Yan and Van de Walle (Phys. Rev. B 90, 075202), on each method's anharmonic curves. All take HSE06's electron–phonon coupling with the bands within 26 meV of the edge, uncorrected for the cell's charge, and a point charge's Sommerfeld factor at HSE06's harmonic mean mass. That analysis is by our own code. There is no spin–orbit coupling, dispersion term, vibrational entropy or narrowing of the gap by vibrations.", "lab_check": {"result": "This kind missed most of the marks that were set before it was compared with measurements. Only its levels passed. The figures are HSE06's, mostly for Si, Ge and GaN, and no gate oxide or silicon nitride was checked.", "levels": "Passed in HSE06 and DD-r²SCAN, and missed in the other two. 55 of 57 were found, and missed by 0.13 eV on average (10% of the gap), and by up to 0.67. DD-r²SCAN's missed by 0.13, HISS's by 0.18 and r²SCAN's by 0.28. Differences within a host missed by 0.14 eV, which is 90% of their mean size, though those over 0.2 eV had the right sign in 93% of pairs. The only three in oxides (Ga₂O₃ and ZnO) were all about 0.4 eV too shallow (34 to 71% of their depth). HSE06's gaps of GaN and AlN are 8% too narrow, and the other hybrids' 5 to 16% too wide. Oxides' gaps may be further off.", "relaxation_energies": "Missed. 20 were too large by 0.17 eV on average (53% of the measured mean), as an offset and not a factor, and the other hybrids' were larger still. In GaN about 0.07 eV of that comes from how the measured ones are defined. Changes within a host were good to 28%, and those over 0.1 eV had the right sign in 96% of pairs. Ten phonon energies were 37% too low, largely as they leave out the ions beyond the cell.", "light": "Missed. All 16 energies were too low, by 0.45 eV on average (17%; DD-r²SCAN's missed by 12% and HISS's by 11%) and by up to 1.3 in ZnO, though changes over 0.2 eV within a host all had the right sign. Ten widths in GaN were within 11% on average, but their order was unreliable.", "cross_sections": "Missed badly. 30 of 44 got a value. The 16 that release under three times their relaxation energy were off by a median factor of 10, and by up to 10⁵. The other 14 were off by a median factor of about 6,000, and by up to 10¹⁰ or more, nearly all too low, as were all 7 at attractive centres.", "barriers": "Missed. The cross-sections' own had a value for only 11, which missed by 0.02 eV on average, or as much as their size. Of the 16 classical barriers on the curves, 8 were under 0.1 eV, and the rest were 0.12 to 2.3 eV. So a high barrier or a small cross-section here doesn't show that the real capture is slow."}, "known_error": "A random sample, of 69 levels of 25 defects, was repeated in HSE06 in a cell about twice as large, at one k-point. In gaps over 2 eV the levels moved by 0.3% of the gap on average, the relaxation energies by 1.5% of their mean and the barriers by 5% of theirs. In narrower gaps those were 1.3%, 7% and 27%, the last mostly in a few cases. Cross-sections typically moved under twofold, but at worst by over 10⁵ (in Ge). By the later, fuller set of those repeats, about one in nine distances between the minima, and one in seven Huang–Rhys factors, moved by 10% or more. Searching 26 crossings in all coordinates changed their barriers by about 20% of their mean, and lowered 5 by over 0.1 eV. In a small cell, VASP's HSE06 repeated 172 sums of the two relaxation energies to 0.3% of their mean in the wider gaps, and to 0.5% in the narrower. In one more it ended in another electronic state, and was 55% higher. A barrier that rests on an extended curve is rough. Searching 61 defects again, with three times the random moves, found a lower state at 7 of their 183 stable charges (4%).", "definitions": "Q is the mass-weighted distance along the straight line from the higher charge's minimum (x = 0) to the lower's (x = 1). A charge's relaxation energy is its energy at the other's structure above its own minimum. Its phonon energy is from the cell's curvature along Q about that minimum, and its Huang–Rhys factor counts the phonons in its relaxation. A barrier on the curves is the least classical energy at which the two states meet, with the carrier at its band's edge. Tunnelling or a crossing off the line can make a real activation energy far lower, and a repulsive centre's field adds to it. Marcus's is (released − λ)²/4λ, for the mean relaxation energy λ, where the two are within twofold. A capture is inverted if it releases more than the final charge's relaxation energy. Light's energies are vertical ones, between the level and that band's edge. They're given where they lie in the gap and both charges keep the carrier on the defect, and don't show that it glows. A width is at half height, for a Gaussian. It takes one vibration along the line for all those in the cell, and so is narrower than they would give wherever soft and stiff ones both take part. A cross-section is for direct capture by many phonons alone, into one final structure, and is the coefficient over √(3kT/m), with the density-of-states mass. It leaves out capture through excited or hydrogen-like states, other vibrations, Auger capture and light, so a real one can be far larger. The carrier is taken to be in its band, though many oxides trap holes by themselves. A host's atom between the sites, with an empty site beside it, has sometimes just swung aside by about 1 Å, with its bonds whole. A small v is a vacancy.", "notes_with_values_in_HSE06_unless_they_name_another_method": ["In this host HSE06 traps a hole with no defect, about 0.11 eV from its band's edge. So a defect binds one only by as much as its level is deeper than that.", "Some of these results are doubtful; see the notes after them."], "band_gap_eV": {"HSE06": 5.72, "DD-r²SCAN": 6.58, "HISS": 6.58, "r²SCAN": 4.59}, "level_above_valence_band_eV": {"HSE06": 0.45, "DD-r²SCAN": 0.96, "HISS": 1.03}, "distance_between_the_minima_u½Å": {"HSE06": 3.17, "DD-r²SCAN": 3.26, "HISS": 3.35}, "longest_move_of_an_atom_Å": {"HSE06": 0.21, "DD-r²SCAN": 0.22, "HISS": 0.24}, "part_of_each_relaxation_energy_from_ions_beyond_the_cell_eV": 0.28, "states": [{"charge": 1, "net_spin_μB": 2, "structure_in_HSE06": "One In lies on a 7-fold site of Hf, with 6 O at 2.09 to 2.31 Å. One Mg lies 0.39 Å from a 7-fold site of Hf, with 7 O at 1.98 to 2.53 Å. Those two atoms are 3.61 Å apart. Of the host's other atoms, these have drawn together: O–O from 2.79 to 1.31 Å.", "relaxation_is_a_rough_one_from_an_extended_curve_in": "HSE06, DD-r²SCAN and HISS", "relaxation_energy_eV": {"HSE06": 1.18, "DD-r²SCAN": 1.28, "HISS": 1.49}, "phonon_energy_meV": {"HSE06": 28, "DD-r²SCAN": 29, "HISS": 30}, "Huang_Rhys_factor": {"HSE06": 35.0, "DD-r²SCAN": 38.0, "HISS": 44.0}}, {"charge": 0, "net_spin_μB": 1, "structure_in_HSE06": "One O lies between the sites, with 1 O at 1.31 Å, 1 Mg at 2.28 Å and 1 Hf at 2.34 Å. One In lies on a 7-fold site of Hf, with 6 O at 2.09 to 2.31 Å. One Mg lies 0.32 Å from a 7-fold site of Hf, with 7 O at 1.98 to 2.48 Å. A 3-fold site of O is empty, 1.01 Å from the O, 2.24 Å from the In and 2.31 Å from the Mg.", "relaxation_energy_eV": {"HSE06": 1.28, "DD-r²SCAN": 1.38, "HISS": 1.53}, "phonon_energy_meV": {"HSE06": 32, "DD-r²SCAN": 32, "HISS": 33}, "Huang_Rhys_factor": {"HSE06": 35.0, "DD-r²SCAN": 37.0, "HISS": 41.0}}], "electron_capture": {"reaction": "In_Hf–Mg_Hf(+1) + e⁻ → In_Hf–Mg_Hf(0)", "centre": "attractive", "energy_released_eV": {"HSE06": 5.27, "DD-r²SCAN": 5.62, "HISS": 5.55}, "barrier_rests_on_an_extended_curve_in": "HSE06, DD-r²SCAN and HISS", "barrier_on_the_curves_eV": {"HSE06": "over 2.5", "DD-r²SCAN": "over 2.5", "HISS": "over 2.5"}, "Marcus's_barrier_eV": {"HSE06": "over 2.5", "DD-r²SCAN": "over 2.5", "HISS": "over 2.5"}, "emitted_light_eV": {"HSE06": 3.98, "DD-r²SCAN": 4.24, "HISS": 4.02}, "its_width_at_0_K_eV": {"HSE06": 0.5, "DD-r²SCAN": 0.51, "HISS": 0.55}, "doubts_on_the_cross_section": "In HSE06 the capture releases over three times its relaxation energy, where one vibration gives far too little, and other routes usually take over. An attractive centre often captures much faster through its hydrogen-like states.", "direct_multiphonon_cross_section_at_300_K_cm²": {"HSE06": "under 1e-24", "DD-r²SCAN": "under 1e-24", "HISS": "under 1e-24"}, "in_HSE06": {"coupling_eV_per_u½Å": 0.0045, "coupling_taken_at": "In_Hf–Mg_Hf(+1)", "Sommerfeld_factor_at_300_K": 10.0}}, "hole_capture": {"reaction": "In_Hf–Mg_Hf(0) + h⁺ → In_Hf–Mg_Hf(+1)", "centre": "neutral", "energy_released_eV": {"HSE06": 0.45, "DD-r²SCAN": 0.96, "HISS": 1.03}, "barrier_rests_on_an_extended_curve_in": "HSE06, DD-r²SCAN and HISS", "barrier_on_the_curves_eV": {"DD-r²SCAN": 0.02, "HISS": 0.04}, "Marcus's_barrier_eV": {"HSE06": 0.12, "DD-r²SCAN": 0.03, "HISS": 0.04}, "absorbed_light_that_frees_the_carrier_eV": {"HSE06": 1.74, "DD-r²SCAN": 2.34, "HISS": 2.56}, "direct_multiphonon_cross_section_at_300_K_cm²": {"HSE06": 1.8e-16, "DD-r²SCAN": 8.5e-15, "HISS": 4.3e-15}, "its_range_among_the_hybrids_in_decades": 1.7, "in_HSE06": {"coupling_eV_per_u½Å": 0.023, "coupling_taken_at": "In_Hf–Mg_Hf(+1)", "Sommerfeld_factor_at_300_K": 1.0, "coefficient_at_300_K_cm³_per_s": 1.2e-09, "cross_section_cm²": {"150 K": 3.8e-17, "450 K": 4.1e-16}, "its_activation_energy_near_300_K_eV": 0.06}}, "agreement_between_methods": {"the_level_lies": {"in the gap's lower half": "HSE06, DD-r²SCAN and HISS"}, "the_lower_barrier_on_the_curves_is": {"the hole's": "HSE06, DD-r²SCAN and HISS"}, "the_electron's_capture_is": {"inverted": "HSE06, DD-r²SCAN and HISS"}, "the_hole's_capture_is": {"not inverted": "HSE06, DD-r²SCAN and HISS"}, "range_of_λ_among_the_hybrids_as_percent_of_its_mean": 21}, "atoms_in_HSE06": {"orbital_that_takes_the_carrier": "By Löwdin's projections at x = 0.5 and one k-point, which can make like atoms differ, it has 62% on O8 (mostly p) and 9% on O13 (mostly p), and 6% on the half of the atoms that is furthest from the defect.", "bonds_and_near_distances_that_change_most_Å_from_+1_to_0": ["Hf2–O8 2.259 → 2.037", "Hf2–O16 2.129 → 2.295", "O7–Mg1 2.116 → 2.265", "Hf1–O8 2.216 → 2.078", "O8–Mg1 2.167 → 2.069", "O3–Mg1 2.078 → 2.174"], "columns": "atom | place at x = 0, in Å from the defect's middle | move to x = 1, in Å | moments at x = 0 and 1, in μB | Bader charges likewise", "nearest_atoms": ["In1 | 0.37 -1.20 -1.30 | 0.00 0.00 0.00 | 0.00 0.00 | 2.02 2.01", "Mg1 | -0.37 1.20 1.30 | 0.18 0.10 0.01 | 0.02 0.01 | 1.76 1.77", "O1 | -0.75 2.57 -0.08 | 0.01 0.02 0.00 | 0.00 0.00 | -1.44 -1.45", "O2 | -1.16 2.61 2.58 | 0.01 0.01 0.01 | 0.01 0.00 | -1.44 -1.44", "O3 | -1.09 -0.03 -0.21 | 0.03 0.02 0.01 | 0.01 0.01 | -1.43 -1.42", "O4 | 1.56 0.40 -1.91 | 0.00 0.01 0.00 | 0.00 0.00 | -1.34 -1.34", "O5 | 2.15 -2.16 -0.78 | 0.00 0.00 -0.01 | 0.00 0.00 | -1.33 -1.34", "O6 | -0.29 -2.64 -2.69 | 0.00 -0.01 0.00 | 0.00 0.00 | -1.38 -1.38", "O7 | -1.56 -0.09 2.48 | 0.01 0.01 0.01 | 0.00 0.00 | -1.45 -1.44", "O8 | 1.56 2.09 1.75 | 0.14 -0.03 -0.04 | 0.81 0.02 | -0.86 -1.41", "O9 | 1.06 -0.50 1.66 | 0.00 -0.07 0.02 | 0.42 0.43 | -0.45 -0.43", "O10 | -0.70 -2.73 0.00 | 0.01 0.01 0.01 | 0.00 0.00 | -1.38 -1.39", "O11 | -0.79 -0.04 -2.94 | 0.00 -0.01 0.00 | 0.00 0.00 | -1.39 -1.39", "O12 | 1.06 -0.13 2.92 | 0.00 0.00 0.00 | 0.42 0.39 | -0.47 -0.49", "O13 | 1.22 2.81 4.20 | -0.01 0.02 0.09 | 0.08 0.00 | -1.33 -1.37", "O14 | 2.11 2.93 -0.87 | 0.01 0.04 -0.06 | 0.03 0.00 | -1.35 -1.36", "Hf1 | 2.60 1.48 3.60 | -0.05 0.04 -0.08 | 0.01 0.01 | 2.74 2.74", "O15 | 1.14 4.67 0.71 | -0.01 0.03 -0.03 | 0.02 0.00 | -1.35 -1.36", "Hf2 | 2.91 3.70 0.91 | -0.09 -0.11 0.04 | 0.01 0.00 | 2.77 2.76", "O16 | 3.94 5.15 -0.24 | 0.01 0.02 0.00 | 0.00 0.00 | -1.40 -1.41"]}, "curves_in_HSE06": {"columns": "x | Q in u½Å | the cell's energy in eV above its own minimum, of In_Hf–Mg_Hf(+1) | of In_Hf–Mg_Hf(0). Brackets mark a point that the curve leaves out, as one charge's electrons are changing their state there or before it, and a dash one that wasn't obtained.", "points": ["-1.61 | -5.11 | 2.607 | –", "-1.19 | -3.78 | 1.405 | –", "-0.79 | -2.49 | 0.604 | (2.431)", "-0.39 | -1.24 | 0.148 | 1.669", "0.00 | 0.00 | 0.000 | 0.998", "0.25 | 0.79 | 0.058 | 0.601", "0.50 | 1.58 | 0.222 | 0.281", "0.75 | 2.37 | (0.442) | 0.073", "1.00 | 3.17 | (0.506) | 0.000", "1.35 | 4.27 | (0.644) | 0.157", "1.68 | 5.30 | (1.078) | 0.619", "2.00 | 6.32 | (1.851) | 1.421", "2.32 | 7.34 | (3.024) | 2.624"]}, "host_crystal": {"primitive_cell_Å": ["5.1136 0.0000 -0.0068", "0.0000 5.1816 0.0000", "-0.8647 0.0000 5.2237"], "supercell_matrix": [[-1, 2, -1], [1, 2, 1], [2, -1, -1]], "nearest_image_Å": 12.4, "means_over_directions_in_r²SCAN": {"optical_permittivity": 4.55, "static_permittivity": 17.6, "mean_longitudinal_optical_phonon_meV": 83}, "masses_of_one_band_and_valley_in_HSE06": {"electron": {"density_of_states": 1.6, "harmonic_mean": 1.3}, "hole": {"density_of_states": 3.1, "harmonic_mean": 2.7}}}, "notes_on_the_results": {"notes_with_values_in_HSE06_unless_they_name_another_method": ["In r²SCAN a carrier spread over the cell on relaxing, so there are no values.", "With no defect, this host traps two holes in HSE06 as an O–O bond, and this level is little deeper than that, if at all. "]}, "run_times": ["HSE06 relaxation and search for lower electronic states in our DFT code, 3 runs (144 atoms): 43 to 55 s each on one H100.", "HSE06 in our DFT code: both charges' relaxations, the points of both curves, and the searches for lower electronic states (144 atoms): 342 s on one H100.", "HSE06 relaxation of the perfect supercell, and band edges in the primitive cell, in our DFT code (144 atoms): 19 s on one H200.", "HSE06 electron–phonon couplings with the band edges in our DFT code (144 atoms): 129 s on one H100.", "DD-r²SCAN in our DFT code: both charges' relaxations, the points of both curves, and the searches for lower electronic states (144 atoms): 458 s on one H100.", "DD-r²SCAN relaxation of the perfect supercell, and band edges in the primitive cell, in our DFT code (144 atoms): 17 s on one H200.", "HISS in our DFT code: both charges' relaxations, the points of both curves, and the searches for lower electronic states (144 atoms): 499 s on one H100.", "HISS relaxation of the perfect supercell, and band edges in the primitive cell, in our DFT code (144 atoms): 49 s on one H200.", "r²SCAN in our DFT code: both charges' relaxations, the points of both curves, and the searches for lower electronic states (144 atoms): 2,601 s on 32 vCPUs (AMD EPYC 9755).", "r²SCAN relaxation of the perfect supercell, and band edges in the primitive cell, in our DFT code (144 atoms): 20 s on 32 vCPUs (AMD EPYC)."]}